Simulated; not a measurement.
{"formula": "FeCO3", "space_group": "R-3c", "property": "relaxed structure and ground state", "method": {"name": "vdW-DF-cx", "program": "VASP 6.6.1", "in_general": "The crystal is relaxed with density functional theory in VASP, a plane-wave PAW code, using vdW-DF-cx, a nonlocal van der Waals functional, with spin. DFT starts from a learned potential's guess (PET-MAD or PET-OMat) where that lies near the starting structure, and from the starting structure too where the guess goes far. A few collinear magnetic orders are tried wherever a moment survives, and the relaxation keeps the starting symmetry unless such an order lowers it. All this is at 0 K, for perfectly ordered crystals, without zero-point energy, spin–orbit coupling or a Hubbard U. VASP gives the energies, forces and stresses, and our own optimiser moves the atoms and the cell, with the stress corrected for the finite cutoff.", "caveats": ["This functional's exchange is a GGA's, which makes a magnetic insulator's gap far too narrow, or closes it. In our test rev-vdW-DF2 gave NiCl₂ 1.0 eV, where HSE06 gave 4.2."]}, "notes": ["This functional's exchange is a GGA's, which makes a magnetic insulator's gap far too narrow, or closes it. In our test rev-vdW-DF2 gave NiCl₂ 1.0 eV, where HSE06 gave 4.2."], "structure": {"cell": {"a": 4.676, "c": 15.047}, "sites": [["Fe", "6b", 0, 0, 0], ["C", "6a", 0, 0, 0.25], ["O", "18e", 0.2773, 0, 0.25]], "relaxed_in": "vdW-DF-cx", "starting_structure": "a measured one from the Crystallography Open Database", "before_relaxation": {"space_group": "R-3c", "cell": {"a": 4.687, "c": 15.383}, "sites": [["Fe", "6b", 0, 0, 0], ["C", "6a", 0, 0, 0.25], ["O", "18e", 0.2743, 0, 0.25]]}}, "values": {"volume_Å3_per_atom": 9.5, "density_g_per_cm3": 4.05, "formation_energy_eV_per_atom": -1.237, "band_gap_eV": 0.21, "least_direct_gap_eV": 0.22, "magnetic_order": "antiferromagnetic", "net_spin_moment_μB_per_formula_unit": 0.0, "largest_atomic_spin_moment_μB": 3.34}, "measured": ["Measured at an unlisted temperature: a = 4.687 Å and c = 15.383 Å (Elliot, Acta Crystallographica B, 2010; COD 2104746). The relaxed volume is 2.6% smaller. In the measured cell, the relaxed fractional coordinates put every atom within 0.02 Å of its measured place."], "notes_on_the_results": {"notes": ["Relaxed FeCO₃: space group R-3c, 10 atoms in the primitive cell, 9.50 Å³ per atom, 4.05 g/cm³", "Neighbours: Fe has 6 O at 2.12 Å [FeO₆ octahedron]. C has 3 O at 1.30 Å. O has 1 C at 1.30 Å and 2 Fe at 2.12 Å. The shortest Fe–Fe distance is 3.68 Å.", "Formation energy: −1.237 eV per atom, from ferromagnetic bcc Fe (space group Im-3m), graphite (space group P6_3/mmc) and O₂ molecules.", "Magnetism: antiferromagnetic, with no net moment. Spins are opposed in 1/3 of the Fe–Fe pairs at 3.68 Å and in 2/3 at 4.68 Å. The spins form alternating (012) layers, 3.6 Å apart. The moments within atomic spheres, whose radii are about 0.4 of each atom's shortest bond and so grow with it, are Fe ±3.34; O ±0.05 and 0.00 μB.", "This is the lowest state found from 11 collinear starts. On the structure to which parallel spins first relaxed, rougher runs with fewer k-points give the states these energies in meV per Fe, by the share of Fe–Fe pairs that are opposed: this order (1/3 at 3.67 Å and 2/3 at 4.69 Å), −18.2; half at 3.67 Å and 2/3 at 4.69 Å, −10.0; 2/3 at 3.67 Å and 2/3 at 4.69 Å, −0.6; parallel, 0; all at 3.67 Å and none at 4.69 Å, +27. With each relaxed and with the full k-points, this state lies 11.8 meV per Fe below parallel spins. The list leaves out further states, from +12.0 up.", "Parallel spins gain 9.0 meV per Fe on leaving the crystal's symmetry, under which the electrons share a degenerate level's orbitals equally. That comes from filling some of those orbitals rather than others, together with the distortion, and mostly from the filling if the atoms hardly move. The comparison of the orders allows for it.", "This order strains the crystal by up to 1.0%, which is averaged out in the structure above.", "Band gap (vdW-DF-cx): 0.21 eV, indirect. The least direct gap is 0.22 eV. That is in the zone of the magnetic cell, which is twice as large as the crystal's primitive cell and folds its bands."]}, "run_times": {"this_calculation": ["VASP, vdW-DF-cx single point, 11 runs (10 atoms): from 29 s (196 k-points, light settings) to 8.5 min (108 k-points, spin-polarised, light settings) on 16 vCPUs, summing to 27 min.", "VASP, vdW-DF-cx single point, 8 runs (20 atoms, spin-polarised): from 2.0 min (98 k-points, light settings) to 49 min (350 k-points) on 32 vCPUs, summing to 2.2 h.", "The learned potential PET-OMat, finite-difference Hessian to precondition DFT's relaxation, 8 runs: from 8 s to 13 s (both of those: 10 atoms) on 4 vCPUs, summing to 81 s.", "VASP, vdW-DF-cx relaxation, 4 runs (10 atoms, spin-polarised): from 4.5 min (200 k-points, 4 steps) to 73 min (192 k-points, 13 steps) on 16 vCPUs, summing to 2.1 h.", "VASP, vdW-DF-cx relaxation, 4 runs (20 atoms, spin-polarised): from 19 min (60 k-points, 6 steps) to 79 min (96 k-points, 7 steps) on 32 vCPUs, summing to 2.8 h.", "VASP, vdW-DF-cx single point with band energies (20 atoms, 350 k-points, bands at 234 k-points, spin-polarised): 31 min on 32 vCPUs (Intel Xeon).", "Together these used 216 vCPU-hours."]}}